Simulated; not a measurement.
{"material": "amorphous SiO₂/largely crystalline HfO₂ with an oxide layer of 75% Dy and 25% Ba", "family": "dipole layers between amorphous silica and largely crystalline hafnia", "design": {"dopant": "Dy", "codopant": "Ba", "share": 25}, "added_cations_1e14_per_cm2": {"Ba": 1.81, "Dy": 5.44}, "method": "Learned potentials made this structure. NEP89 quenched the two films, and PET-MAD relaxed them, and then, with every mass set to 25 u, melted the middle of the stack at 5000 K, held it at 3200 K for 4.5 ps, cooled it to 1400 K in 9 ps and then to 100 K, and relaxed it. r²SCAN in our DFT code at 500 eV (PAW, Γ point, dipole correction) then relaxed it for up to 12 steps, towards 0.12 eV/Å. Atoms tagged 0 stayed where the potentials put them, and those tagged 2 moved as one body. The undoped stacks' and crystalline oxides' values were calculated beforehand in our DFT code, with the same PAW files. A threshold shift is the vacuum step of a blank, which is the same stack with a layer of HfO₂, less this stack's. The learned potential is poor for open 4f shells, so it melted Y in place of Dy, and only the DFT relaxation tells the two apart. There Dy is trivalent, with its 4f electrons held in the core, so their levels are left out of the gap.", "check_against_measurements": "This method missed its check: for six elements, differences between mean shifts were 0.32 V off, where 0.25 was allowed and predicting no change gives 0.44. That supports a large change's direction, and not its size. The other quantities are unchecked. No measured shift was compared for Ba. Measured with Dy alone, in other stacks: about −0.25 V from a 1 nm cap, of which an unknown share reached the interface (Van Elshocht et al., Journal of Vacuum Science and Technology B 27, 209, 2009).", "limits": "There is no silicon channel, gate metal or fixed charge, and the layer was put at the interface by hand. The potentials have no explicit long-range electrostatics. PET-MAD's energies favour large dipoles more than r²SCAN's do, so it probably exaggerates differences between layers. The slab's free faces can set its gap. The melt's height is fixed by an assumed volume for each oxide, which the added thickness mostly repeats.", "note": "This is one small glass. Its step scatters from glass to glass by 0.6 to 1.2 V, depending on the layer, so only the mean of many is a prediction. A state's shares are as our DFT code divides it among the atoms, and another division would give other shares.", "caution": "Some of these results are doubtful; see the notes after them.", "zero_of_the_shifts": "The blank only adds HfO₂ to HfO₂, which should shift nothing, yet its vacuum step lies 0.26 ± 0.05 V from that of the stack with no layer, for an unknown cause. So the zero of these shifts is unsure by about that much, and those from the blank were mostly more negative than the measured ones.", "threshold_shift_of_all_cells_V": {"mean": -0.667, "standard_error": 0.075, "cells": 128, "mean_from_the_stack_with_no_layer": -0.402}, "r2SCAN": {"vacuum_step_hafnia_less_silica_eV": 0.003, "slab_gap_eV": 3.809, "highest_filled_state_shares": {"O": 0.95, "Si": 0.0, "Hf": 0.05, "Dy": 0.0, "Ba": 0.0}, "lowest_empty_state_shares": {"O": 0.68, "Si": 0.19, "Hf": 0.03, "Dy": 0.07, "Ba": 0.03}, "threshold_shift_V": -1.527, "largest_force_left_eV_per_angstrom": 0.112, "dopants": {"Ba": {"effective_coordination_number": 6.39, "oxygen_bond_angstrom": 2.758, "share_of_its_oxygens_on_Si": 0.62, "share_of_its_oxygens_on_Hf": 0.46}, "Dy": {"effective_coordination_number": 5.66, "oxygen_bond_angstrom": 2.282, "share_of_its_oxygens_on_Si": 0.48, "share_of_its_oxygens_on_Hf": 0.55}}, "Si_O_Si_bridges": 42, "oxygens_on_one_Si": 12, "O_O_bonds": 0}, "structure_from_the_learned_potentials": {"cell_angstrom": [10.5, 10.5, 29.0], "elements": "O Si Si O O O Si O O O O Si O Si Si O Si Si O O O Si Si O O O O O O O O O Si O O O Si Si O O O Si O O O O Si O Si O Si O O O O Si O O Si Si O O Si Si O O Si O Si O O O Hf O O Hf O O Hf O O O Hf Hf Hf O O Hf O O Hf O O Hf O O O Hf O O O O O O Hf Hf O O O O O O O O O O O Hf Hf O O O O O O Hf Hf O O Hf O O Hf Hf Hf O O O O Hf O Hf Hf Hf Dy O Dy O O O O O Dy Dy Ba O O O O O Dy Ba Dy", "tags": "1101111001111010111110111011011110010100000000110000011001111100100100001221221122211221221112221111111221112112122212211121221222112222211112211111111111111111111", "positions_angstrom": [[1.092, 2.517, 9.707], [1.635, 8.006, 9.213], [0.545, 3.571, 8.629], [1.48, 3.711, 12.169], [0.143, 4.828, 9.647], [9.411, 3.163, 11.104], [7.333, 1.45, 13.003], [4.433, 6.752, 5.042], [5.133, 9.379, 5.538], [9.715, 10.36, 10.436], [4.839, 5.461, 9.307], [9.983, 6.141, 10.353], [8.316, 7.178, 13.928], [8.955, 9.348, 6.678], [3.748, 9.039, 11.098], [5.259, 4.156, 5.098], [4.314, 4.327, 15.682], [9.533, 6.118, 13.572], [4.065, 2.987, 16.651], [5.379, 1.104, 10.122], [9.126, 4.848, 14.516], [8.358, 6.497, 7.932], [10.054, 0.128, 11.997], [7.075, 2.489, 11.758], [5.997, 0.457, 12.693], [4.256, 7.725, 7.479], [8.642, 6.485, 9.514], [3.498, 5.614, 16.231], [6.817, 6.023, 7.856], [0.612, 1.398, 12.065], [9.714, 5.94, 11.925], [7.168, 2.129, 14.393], [5.746, 10.289, 9.235], [9.848, 2.943, 7.654], [9.446, 10.3, 7.892], [4.907, 9.084, 9.927], [4.066, 5.213, 5.476], [4.86, 1.162, 11.659], [5.896, 3.523, 7.508], [5.955, 1.586, 5.583], [10.474, 4.151, 5.365], [6.244, 3.152, 5.962], [1.408, 8.662, 7.715], [2.59, 8.597, 5.475], [10.284, 9.016, 5.753], [8.441, 7.936, 7.252], [7.936, 2.896, 10.459], [8.147, 1.718, 9.367], [6.064, 0.06, 6.196], [7.864, 3.404, 5.776], [1.165, 8.214, 6.182], [2.559, 4.74, 5.028], [1.379, 4.453, 7.531], [7.298, 9.822, 9.349], [0.234, 9.439, 12.751], [1.242, 4.994, 5.98], [0.971, 6.608, 6.011], [2.568, 6.643, 9.137], [0.511, 2.837, 11.257], [8.674, 0.188, 9.263], [4.188, 2.503, 12.13], [7.109, 4.103, 9.734], [9.262, 3.897, 6.44], [3.867, 6.323, 8.269], [2.376, 8.996, 10.231], [5.434, 0.229, 7.696], [4.122, 8.143, 5.881], [0.36, 7.461, 10.009], [6.134, 4.733, 8.569], [9.126, 5.378, 7.082], [7.634, 10.082, 6.039], [3.843, 5.244, 7.075], [2.007, 5.265, 19.81], [5.493, 7.686, 22.155], [5.491, 10.409, 21.962], [0.114, 1.004, 16.704], [8.992, 7.685, 22.154], [7.244, 5.199, 23.916], [2.971, 10.063, 16.599], [1.974, 0.755, 18.066], [8.995, 10.409, 21.962], [0.242, 2.758, 23.966], [8.992, 3.906, 23.543], [8.589, 2.239, 19.09], [3.503, 2.333, 18.54], [3.741, 5.2, 23.917], [8.99, 2.435, 22.154], [7.809, 9.811, 16.968], [3.741, 8.008, 23.969], [7.242, 2.758, 23.972], [9.146, 9.732, 19.997], [7.152, 6.44, 20.388], [7.048, 9.418, 18.869], [8.994, 9.155, 23.545], [0.243, 8.008, 23.968], [0.243, 10.45, 23.919], [9.076, 7.83, 19.284], [3.785, 7.047, 17.569], [3.81, 6.083, 20.164], [1.992, 3.557, 18.919], [9.562, 10.24, 18.103], [7.289, 1.056, 20.343], [3.656, 1.167, 20.277], [0.241, 5.2, 23.917], [1.993, 3.905, 23.543], [8.884, 5.838, 19.569], [3.678, 0.389, 14.836], [4.953, 3.412, 19.281], [7.242, 10.448, 23.919], [10.093, 1.24, 20.197], [7.761, 4.054, 19.426], [8.994, 5.159, 21.959], [4.161, 9.096, 20.04], [1.993, 10.408, 21.962], [5.493, 5.16, 21.96], [5.493, 2.435, 22.156], [7.395, 1.409, 17.654], [5.493, 3.906, 23.544], [7.242, 6.571, 22.443], [2.576, 8.709, 18.138], [5.544, 6.266, 18.08], [0.255, 6.056, 20.32], [1.993, 2.434, 22.154], [6.354, 10.088, 15.607], [3.742, 2.759, 23.969], [3.742, 1.319, 22.445], [5.691, 5.165, 19.756], [7.243, 8.007, 23.97], [1.991, 5.159, 21.96], [1.993, 9.155, 23.544], [1.854, 6.314, 18.1], [1.239, 1.965, 15.388], [0.241, 6.57, 22.442], [5.493, 9.156, 23.545], [0.241, 1.32, 22.444], [1.992, 7.686, 22.152], [3.742, 10.449, 23.92], [0.599, 9.102, 19.962], [9.89, 2.612, 17.598], [2.388, 9.976, 19.81], [9.164, 0.184, 15.618], [7.241, 1.32, 22.445], [3.742, 6.571, 22.442], [5.561, 10.443, 19.69], [4.957, 9.325, 14.127], [3.695, 10.498, 11.875], [9.922, 8.78, 14.603], [8.647, 0.553, 12.718], [4.094, 7.984, 12.257], [0.366, 6.754, 14.272], [1.067, 9.5, 16.126], [5.923, 4.52, 15.633], [7.802, 5.934, 15.915], [0.262, 7.994, 17.918], [3.63, 5.148, 12.039], [4.601, 0.544, 17.858], [9.288, 5.711, 17.604], [3.503, 3.918, 14.325], [4.074, 8.396, 16.041], [8.675, 8.081, 16.448], [2.478, 2.029, 13.62], [0.808, 4.533, 16.112], [5.988, 1.815, 16.115]]}, "structure_after_r2SCAN": {"cell_angstrom": [10.5, 10.5, 29.0], "elements": "O Si Si O O O Si O O O O Si O Si Si O Si Si O O O Si Si O O O O O O O O O Si O O O Si Si O O O Si O O O O Si O Si O Si O O O O Si O O Si Si O O Si Si O O Si O Si O O O Hf O O Hf O O Hf O O O Hf Hf Hf O O Hf O O Hf O O Hf O O O Hf O O O O O O Hf Hf O O O O O O O O O O O Hf Hf O O O O O O Hf Hf O O Hf O O Hf Hf Hf O O O O Hf O Hf Hf Hf Dy O Dy O O O O O Dy Dy Ba O O O O O Dy Ba Dy", "tags": "1101111001111010111110111011011110010100000000110000011001111100100100001221221122211221221112221111111221112112122212211121221222112222211112211111111111111111111", "positions_angstrom": [[1.107, 2.524, 9.698], [1.627, 8.011, 9.2], [0.545, 3.571, 8.629], [1.424, 3.78, 12.119], [0.139, 4.835, 9.622], [9.392, 3.154, 11.034], [7.25, 1.499, 12.996], [4.433, 6.752, 5.042], [5.133, 9.379, 5.538], [9.683, 10.456, 10.419], [4.838, 5.462, 9.298], [9.984, 6.146, 10.329], [8.153, 7.175, 13.716], [8.955, 9.348, 6.678], [3.715, 9.01, 11.031], [5.259, 4.156, 5.098], [4.093, 4.549, 15.549], [9.418, 6.143, 13.497], [3.995, 3.233, 16.568], [5.315, 1.092, 10.106], [8.97, 4.852, 14.373], [8.358, 6.497, 7.932], [10.006, 0.191, 11.984], [7.043, 2.524, 11.726], [5.96, 0.467, 12.647], [4.256, 7.725, 7.479], [8.641, 6.493, 9.506], [3.109, 5.741, 16.032], [6.817, 6.023, 7.856], [0.581, 1.446, 12.064], [9.736, 5.931, 11.886], [6.951, 2.202, 14.356], [5.731, 10.288, 9.235], [9.848, 2.943, 7.654], [9.446, 10.3, 7.892], [4.893, 9.064, 9.89], [4.066, 5.213, 5.476], [4.803, 1.139, 11.647], [5.896, 3.523, 7.508], [5.955, 1.586, 5.583], [10.474, 4.151, 5.365], [6.244, 3.152, 5.962], [1.408, 8.662, 7.715], [2.59, 8.597, 5.475], [10.284, 9.016, 5.753], [8.441, 7.936, 7.252], [7.909, 2.899, 10.43], [8.076, 1.739, 9.306], [6.064, 0.06, 6.196], [7.864, 3.404, 5.776], [1.165, 8.214, 6.182], [2.559, 4.74, 5.028], [1.379, 4.453, 7.531], [7.285, 9.831, 9.35], [0.157, 9.464, 12.692], [1.242, 4.994, 5.98], [0.971, 6.608, 6.011], [2.573, 6.654, 9.134], [0.489, 2.867, 11.225], [8.644, 0.219, 9.241], [4.1, 2.465, 12.102], [7.113, 4.129, 9.722], [9.262, 3.897, 6.44], [3.867, 6.323, 8.269], [2.348, 9.051, 10.17], [5.434, 0.229, 7.696], [4.122, 8.143, 5.881], [0.356, 7.466, 9.986], [6.134, 4.733, 8.569], [9.126, 5.378, 7.082], [7.634, 10.082, 6.039], [3.843, 5.244, 7.075], [1.61, 5.364, 19.614], [5.051, 7.817, 21.95], [5.05, 10.54, 21.757], [-0.292, 1.045, 16.607], [8.55, 7.816, 21.949], [6.802, 5.331, 23.711], [2.487, 10.282, 16.371], [1.549, 0.864, 17.963], [8.553, 10.54, 21.757], [-0.2, 2.89, 23.761], [8.55, 4.038, 23.338], [8.09, 2.348, 18.867], [3.148, 2.478, 18.36], [3.3, 5.331, 23.712], [8.548, 2.566, 21.949], [7.479, 9.82, 16.846], [3.3, 8.139, 23.764], [6.8, 2.889, 23.767], [8.789, 9.79, 19.833], [6.732, 6.557, 20.187], [6.704, 9.546, 18.771], [8.552, 9.287, 23.34], [-0.199, 8.139, 23.763], [-0.199, 10.582, 23.714], [8.654, 7.901, 19.068], [3.334, 7.232, 17.332], [3.356, 6.255, 20.024], [1.6, 3.694, 18.62], [9.256, 10.226, 17.916], [6.768, 1.29, 20.142], [3.252, 1.279, 20.066], [-0.201, 5.332, 23.712], [1.551, 4.037, 23.338], [8.476, 5.936, 19.378], [3.615, 0.59, 14.734], [4.431, 3.599, 19.262], [6.8, 10.58, 23.714], [9.594, 1.335, 19.947], [7.319, 4.188, 19.14], [8.552, 5.291, 21.754], [3.75, 9.208, 19.822], [1.551, 10.54, 21.757], [5.051, 5.291, 21.756], [5.051, 2.566, 21.951], [6.986, 1.411, 17.44], [5.051, 4.037, 23.338], [6.8, 6.702, 22.238], [2.157, 8.884, 17.91], [5.046, 6.458, 17.916], [-0.15, 6.138, 20.105], [1.551, 2.565, 21.949], [6.054, 9.98, 15.468], [3.301, 2.89, 23.764], [3.3, 1.451, 22.24], [5.219, 5.367, 19.583], [6.801, 8.139, 23.766], [1.55, 5.291, 21.755], [1.551, 9.287, 23.339], [1.484, 6.43, 17.917], [1.23, 1.718, 15.437], [-0.2, 6.701, 22.237], [5.051, 9.287, 23.34], [-0.201, 1.451, 22.239], [1.55, 7.817, 21.947], [3.3, 10.581, 23.715], [0.205, 9.145, 19.811], [9.446, 2.679, 17.368], [1.973, 10.081, 19.616], [8.787, 0.236, 15.478], [6.8, 1.451, 22.24], [3.3, 6.702, 22.238], [5.148, 10.557, 19.508], [4.632, 9.317, 14.024], [3.684, 10.428, 11.871], [9.594, 8.857, 14.456], [8.608, 0.64, 12.72], [3.995, 7.911, 12.155], [0.146, 6.842, 14.302], [0.646, 9.537, 15.953], [5.61, 5.019, 15.312], [7.593, 6.001, 15.69], [-0.136, 8.03, 17.722], [3.657, 5.158, 11.996], [4.188, 0.675, 17.646], [9.032, 5.803, 17.437], [3.315, 3.969, 14.232], [3.567, 8.563, 15.788], [8.342, 8.111, 16.26], [2.369, 2.12, 13.588], [0.546, 4.576, 16.064], [5.531, 1.667, 15.874]]}, "notes_on_the_results": {"known_limit": "Where our DFT code holds a lanthanide's 4f shell in the core, it uses pslibrary's PAW files with an added f projector. That projector was set by agreement with VASP, so a repeat in VASP isn't wholly independent. "}, "run_times": ["melt and quench of 2 cells with the learned potential PET-MAD, 64 runs (163 atoms): 2,041 to 4,757 s each on 4 vCPUs (AMD EPYC, Intel Xeon).", "r²SCAN relaxation in our DFT code, 128 runs (163 atoms): 119 to 1,450 s each on 16 vCPUs (AMD EPYC, Intel Xeon).", "HSE06 single point in our DFT code, 4 runs (163 atoms): 458 to 1,595 s each on 16 vCPUs (AMD EPYC, Intel Xeon)."]}